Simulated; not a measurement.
{"formula": "MgZn2TeO6", "space_group": "C2/c", "property": "relaxed structure and formation energy", "method": {"name": "r²SCAN", "program": "dft", "known_error": "On oxides and halides in our tests, it missed measured formation enthalpies by 0.07 eV per atom and volumes by 1% on average. Its competing phases and elements may have used one too. Put on one zero, their energies agreed within 0.13 meV per atom in nine of ten, but about one magnetic run in fifty ended in another state."}, "notes": ["A learned potential took the relaxation's first steps, and DFT finished it. No distortion of lower symmetry was looked for, except any that an order of spins or orbitals brings, so the crystal may be unstable against one.", "The values with spin–orbit coupling rest on a further run, with no atom moved. All the others leave it out.", "The hull is built from a list of measured and predicted phases of these elements, in the same method. Most of those were relaxed by a learned potential and then loosely by DFT, which in a few left the potential's cell as it was.", "A label such as O1 counts that element's sites, in the structure's order.", "The formation energy is relative to hcp Mg, hcp Zn, trigonal Te and O₂ molecules.", "Our list of phases has no other structure of this formula, so none was compared.", "The gap in r²SCAN is typically 20 to 30% too narrow, by our tests."], "structure": {"cell": {"a": 9.642, "b": 8.989, "c": 5.307, "beta": 97.73}, "sites": [["Mg", "4e", 0, 0.0862, 0.25], ["Zn", "8f", 0.1866, 0.4026, 0.2977], ["Te", "4e", 0, 0.7377, 0.25], ["O", "8f", 0.1047, 0.2463, 0.0799], ["O", "8f", 0.1086, 0.0973, 0.6258], ["O", "8f", 0.1258, 0.406, 0.6387]], "relaxed_in": "r²SCAN", "before_relaxation": {"source": "a guess, made by putting other elements into another crystal's structure, and relaxing or resizing it with learned potentials", "space_group": "C2/c", "cell": {"a": 9.656, "b": 8.989, "c": 5.31, "beta": 97.69}, "sites": [["Mg", "4e", 0, 0.0855, 0.25], ["Zn", "8f", 0.187, 0.4017, 0.2971], ["Te", "4e", 0, 0.737, 0.25], ["O", "8f", 0.1055, 0.2453, 0.0809], ["O", "8f", 0.1088, 0.097, 0.6251], ["O", "8f", 0.1269, 0.4068, 0.6381]]}}, "values": {"formation_energy_eV_per_atom": -1.771, "energy_above_hull_meV_per_atom": 0, "cohesive_energy_eV_per_atom": 4.17, "band_gap_eV": 2.65, "gap_is_direct": false, "least_direct_gap_eV": 2.72, "density_g_per_cm3": 5.52, "volume_Å3_per_atom": 11.39, "magnetic_order": "none", "formation_energy_with_spin_orbit_eV_per_atom": -1.763, "band_gap_with_spin_orbit_eV": 2.65, "least_direct_gap_with_spin_orbit_eV": 2.72, "dimensions_of_bonding": 3, "is_polar": false, "nearest_neighbours_Å": {"Te–O": 1.91, "Zn–O": 1.92, "Mg–O": 2.04}, "neighbours": {"Mg": "6 O (2 at 2.04, 2 at 2.11 and 2 at 2.13 Å) [MgO₆ octahedron, angles 76 to 100°]", "Zn": "4 O at 1.92 to 1.98 Å [ZnO₄ tetrahedron, angles 103 to 116°]", "Te": "6 O (2 at 1.91, 2 at 1.92 and 2 at 1.98 Å) [TeO₆ octahedron, angles 83 to 95°]", "O1": "1 Te at 1.91 Å, 1 Zn at 1.92 Å and 1 Mg at 2.04 Å", "O2": "1 Zn at 1.96 Å, 1 Te at 1.98 Å and 2 Mg at 2.11 and 2.13 Å", "O3": "1 Te at 1.92 Å and 2 Zn at 1.97 and 1.98 Å"}, "shortest_distances_of_other_pairs_Å": {"Mg–Mg": 3.07, "Zn–Zn": 3.18, "Mg–Zn": 3.36}, "lowest_mixture_of_other_formulas": [{"formula": "Zn3TeO6", "space_group": "C2/c", "share_of_atoms": 0.667, "formation_energy_eV_per_atom": -1.472, "structure_is_by_analogy": true}, {"formula": "Mg3TeO6", "space_group": "R-3", "share_of_atoms": 0.333, "formation_energy_eV_per_atom": -2.336, "structure_is_from": "the Materials Project"}], "energy_above_that_mixture_meV_per_atom": -10}, "notes_on_the_results": {"notes": ["Through its 6 O, Mg shares edges with 2 Mg and 3 Te, and corners with 6 Zn. Through its 4 O, Zn shares corners with 3 Mg, 2 Zn (Zn–O–Zn 107°) and 4 Te. Through its 6 O, Te shares edges with 3 Mg, and corners with 8 Zn.", "The relaxed crystal is itself among the listed phases, one built by analogy with a form of Zn₂CoTeO₆.", "No moments survive from a start with parallel spins.", "The band gap is indirect, from a point near k = (0.11, 0.33, −0.31) to Γ. The least direct gap lies at Γ. Here k is in the reciprocal axes of the conventional cell."]}, "run_times": {"relaxation_and_ground_state": ["The learned potential PET-MAD, first guess at the structure, which DFT may not use (20 atoms): 17 s on 4 vCPUs (AMD EPYC).", "r²SCAN single point, 2 runs (20 atoms): 12 s (30 k-points) and 20 s (48 k-points, spin-polarised) on 4 vCPUs (AMD EPYC).", "r²SCAN single point (20 atoms, 180 k-points): 10 s on 16 vCPUs (AMD EPYC).", "r²SCAN relaxation (20 atoms, 48 k-points, 5 steps): 9 s on 16 vCPUs (AMD EPYC).", "r²SCAN single point with band energies, 2 runs (20 atoms, 48 k-points): 10 s (bands at 35 k-points) and 11 s (bands at 107 k-points) on 16 vCPUs (AMD EPYC).", "r²SCAN single point with band energies (20 atoms, 48 k-points, bands at 30 k-points): 15 s on 4 vCPUs (AMD EPYC).", "r²SCAN+SOC single point with band energies (20 atoms, 30 k-points, bands at 13 k-points): 13 s on 16 vCPUs (AMD EPYC).", "Together these used 18 vCPU-minutes."]}}